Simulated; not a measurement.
{"property": "core-level binding energies and their shifts (XPS)", "surface": "bare RuAl(110)", "species": "SiH2I2 (diiodosilane), adsorbed whole. 2 of its I are each bonded to 1 Ru of the surface.", "structure_from": "r²SCAN+rVV10 in our DFT code relaxed it, after a search with a learned potential. It's the lowest structure found in which the adsorbate stays whole, but the search also met a lower product of a reaction. In that functional it lies at -1.69 eV from the clean slab and the free adsorbate.", "series": ["Core levels after adsorption of the disubstituted silanes, SiH2X2, on bare RuAl(110), changing the group X", "Core levels after adsorption of SiH2I2 on bare silicides and aluminides, changing the compound"], "slab": "The slab was cut from the bulk crystal, with 4 atomic layers. The lowest 2 are held at the bulk's places. Here its cell has 32 Ru, 32 Al, Si, 2 H and 2 I in all, on 1.00 nm², which makes 1.00 of the added species per nm².", "definition": "A binding energy is the energy that takes one electron out of that atom's core shell, with the other electrons relaxed and the nuclei held, as in the main line of an X-ray photoelectron spectrum (XPS). It counts from the Fermi level. For a shift from a gas, the clean face's work function is added. A shift is this line less the other, so that a positive one is a higher binding energy. Its initial-state part is the change in the depth of the shell's Kohn–Sham level without a hole, and its final-state part is the rest, which is negative where the hole is better screened. Satellites, multiplets and vibrations are left out.", "method": "Plane-wave PAW DFT in VASP 6.6.1, in r²SCAN, RPBE and PBEsol, all on that one structure, with a cutoff of 450 eV, real-space projectors, Gaussian smearing of 0.15 eV, a Γ-centred 3×3 mesh, and the Coulomb kernel cut off across the vacuum. The PAW files are Ru, Al_GW, Si_GW, H and I. Each energy is the difference of two self-consistent total energies, with and without the hole (ΔSCF). The hole is spherical and has no spin, and the rest of the core is frozen. The runs have no spin. The electron goes to the Fermi level. Our own classical correction, for a charge and its mirror image with the calculated dipole, takes out the repulsion of the hole's periodic images. Charges are Bader's, from critic2, and count the hole's own. They're only a rough guide to a shift, since a hole makes its atom's basin swell, and the border between two atoms of one element moves easily. So a species' gain of Bader electrons overstates what the hole draws from the slab, most of all where its atom is bonded to the surface. A bond here is a distance within about 0.4 Å of the sum of two covalent radii.", "scale": "The calculation gives only differences, so each functional is made to match one measured line of each element, which no shift depends on: Si 2p3/2 at 107.1 eV in SiH4 gas (our estimate from the 107.3 eV that Ozaki et al., 2016 give for Si 2p, which we take for the doublet's centre); I 3d5/2 at 627.56 eV in HI gas (as given by Beach, 1985); Ru 3d5/2 at 280 eV from the Fermi level in ruthenium (as given by the X-Ray Data Booklet); Al 2p3/2 at 72.7 eV from the Fermi level in aluminium (as given by Preobrajenski et al., 2021).", "known_errors": "Our lab check was on faces of metals, clean and with atoms or small molecules. r²SCAN missed 19 measured shifts of the substrate's own top atoms by 0.07 eV on average, or 20% of their mean size (RPBE by 0.06 eV and PBEsol by 0.06 eV), and by 0.1 at most, and had the right sign in 15 of the 15 of 0.2 eV or more. It missed 34 binding energies by 0.20 eV on average, or 0.05% (RPBE by 0.26 eV and PBEsol by 0.27 eV), and by 0.7 at most. In a change of those from one species or surface to another it missed by 0.29 eV, or 23% of the changes' mean size. That met our own marks. It had no case like this one, with such a species on this sort of substrate, so these values' errors may be larger. The scale of Ru and Al is set in a metallic crystal, and carries over to other materials less well. On such scales r²SCAN's binding energies of gases were off from measurements by -0.1 to +0.1 eV for Sn, -1.2 to -0.3 eV for Ti, -1.1 to -0.3 eV for Cr, +0.3 to +0.4 eV for Fe and +0.2 to +0.9 eV for Co (at most 0.3%), and no other element was tested. A distance between such a line and another element's has that error too, and shifts between like compounds should be surer. On the molecules by which we chose the PAW files, r²SCAN's shifts differed on average from those of all-electron PySCF, whose whole core relaxes, by 0.18 eV for Si (7%; 6 molecules; 0.11 eV in the final-state part alone), 0.05 eV for I (1%; 3 molecules; 0.32 eV in the final-state part alone), 0.34 eV for Ru (5%; 3 molecules; 0.07 eV in the final-state part alone) and 0.15 eV for Al (6%; 6 molecules; 0.09 eV in the final-state part alone). In tests on Al, Cu or Ru, a line moved by 0.02 eV on average and 0.07 at most with the holes twice as far apart, at the same coverage (6 holes, in PBEsol); by 0.01 eV on average and 0.02 at most with a finer k-mesh (6 holes, in PBEsol); by 0.04 eV on average and 0.14 at most with a cutoff of 600 eV and exact projectors (6 holes, in r²SCAN). At the top of a tall species the holes' distance moved one by 0.11 eV. No thicker slab of a metal was tested. No shift of a surface species from a free molecule was checked against measurements, and such a one also has the error of the face's vacuum level. The lines are for this coverage, and include the field of the species in the other cells. In three PBEsol tests outside metals, a quarter of the coverage moved a line by 0.14 to 0.37 eV, or 14 to 27% of the species' change to the vacuum level. A line also depends on its structure: bonds 0.02 Å shorter moved one molecule's Hf 4f by 0.22 eV.", "substrate": {"about": "Its own lines are of a hole in a supercell of 128 atoms of the bulk crystal, at the slab's calculated lattice. The scales' crystals have lattices of their own, so even a pure metal's line can differ a little from the one that sets its scale.", "binding_energy_eV": {"Ru 3d5/2": {"r²SCAN": 278.67, "RPBE": 278.71, "PBEsol": 278.68}, "Al 2p3/2": {"r²SCAN": 71.62, "RPBE": 71.71, "PBEsol": 71.67}}, "clean_face's_work_function_eV": {"r²SCAN": 4.75, "RPBE": 4.58, "PBEsol": 4.8}, "work_function_with_the_species_in_r²SCAN_eV": 3.81}, "lines": [{"line": "Si 2p3/2", "atom": "Si1", "which_is": "Si in SiH2I2, bonded to 2 H and 2 I", "atoms_like_it_with_itself": 1, "bond_lengths_ang": {"H": [1.48, 1.48], "I": [2.48, 2.48]}, "height_over_the_clean_face's_outermost_heavy_atom_ang": 3.7, "binding_energy_eV": {"r²SCAN": 101.15, "RPBE": 101.04, "PBEsol": 101.08}, "shifts": [{"from": "free SiH2I2's Si bonded to 2 H and 2 I", "eV": {"r²SCAN": -2.13, "RPBE": -2.22, "PBEsol": -2.09}, "initial-state_part_in_r²SCAN_eV": 0.73, "final-state_part_in_r²SCAN_eV": -2.86}], "in_r²SCAN": {"bader_charge_without_and_with_the_hole_e": [2.17, 0.79], "species'_gain_of_bader_electrons_with_the_hole": 0.95, "correction_for_the_hole's_images_already_included_eV": -0.01}}, {"line": "I 3d5/2", "atom": "I2", "which_is": "I in SiH2I2, bonded to Si, and to Ru of the surface", "atoms_like_it_with_itself": 2, "bond_lengths_ang": {"Si": [2.48], "surface Ru": [2.7]}, "height_over_the_clean_face's_outermost_heavy_atom_ang": 2.8, "binding_energy_eV": {"r²SCAN": 620.72, "RPBE": 620.69, "PBEsol": 620.65}, "shifts": [{"from": "free SiH2I2's I bonded to Si", "eV": {"r²SCAN": -1.17, "RPBE": -1.32, "PBEsol": -1.2}, "initial-state_part_in_r²SCAN_eV": 1.48, "final-state_part_in_r²SCAN_eV": -2.65}], "in_r²SCAN": {"bader_charge_without_and_with_the_hole_e": [-0.42, -0.06], "species'_gain_of_bader_electrons_with_the_hole": 0.75, "correction_for_the_hole's_images_already_included_eV": -0.01}}, {"line": "Ru 3d5/2", "atom": "Ru3", "which_is": "surface Ru bonded to 6 Al and 4 Ru, and to I of the species", "atoms_like_it_with_itself": 2, "bond_lengths_ang": {"Al": [2.58, 2.58, 2.58, 2.59, 2.64, 2.65], "Ru": [3.0, 3.01, 3.05, 3.05], "species I": [2.7]}, "height_over_the_clean_face's_outermost_heavy_atom_ang": 0.1, "binding_energy_eV": {"r²SCAN": 278.77, "RPBE": 278.81, "PBEsol": 278.8}, "shifts": [{"from": "the substrate's own line", "eV": {"r²SCAN": 0.11, "RPBE": 0.1, "PBEsol": 0.11}, "initial-state_part_in_r²SCAN_eV": 0.18, "final-state_part_in_r²SCAN_eV": -0.07}], "in_r²SCAN": {"bader_charge_without_and_with_the_hole_e": [-1.7, -1.54], "correction_for_the_hole's_images_already_included_eV": 0.0}}], "agreement_of_the_functionals": {"shifts_whose_sign_they_agree_on": 3, "shifts_whose_sign_they_disagree_on": 0, "their_mean_span": "0.10 eV, or 9% of the shifts' mean size"}, "clean_face's_top_atoms'_binding_energies_in_r²SCAN_eV": ["Ru bonded to 6 Al and 4 Ru, 0.0 Å deep: 278.53", "Ru bonded to 8 Al and 6 Ru, 2.1 Å deep: 278.81"], "structure": {"about": "In Å, with z along the outward normal. The atoms with lines are numbered, and the rest of the species and the slab's nearest atoms follow.", "cell_ang": [[11.907, 0.0, 0.0], [-5.954, 8.42, 0.0], [0.0, 0.0, 22.0]], "atoms": ["Si1 0.00 0.00 0.00", "I2 1.10 -2.06 -0.85", "Ru3 0.95 2.09 -3.55", "H -1.39 0.02 -0.50", "H 0.12 0.00 1.48", "I 1.15 2.03 -0.86", "Al -0.54 4.18 -3.67", "Al 2.44 4.19 -3.68", "Al -0.55 -0.01 -3.71", "Al 2.45 -0.02 -3.72", "Al 2.43 2.09 -5.74", "Al -0.53 2.09 -5.74", "Ru 0.94 -2.12 -3.55", "Ru 3.95 2.09 -3.67", "Ru -2.06 2.09 -3.67", "Ru 0.95 -0.01 -5.75", "Ru 0.94 4.19 -5.75"]}, "run_times": ["the ground state of a slab in VASP, in PBEsol and then RPBE and then r²SCAN (69 atoms): 710 s on 16 vCPUs (Intel Xeon).", "a core hole of a slab in VASP, in PBEsol and then RPBE and then r²SCAN, 3 runs (69 atoms): 962 to 1,321 s each on 16 vCPUs (AMD EPYC, Intel Xeon)."]}